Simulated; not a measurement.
{"material": "amorphous Ga₀.₈Hf₀.₂O₁.₆ on GaN", "family": "amorphous insulators on GaN and silicon carbide", "design": {"channel": "GaN", "host": "Ga", "guest": "Hf", "share": 0.2, "nitrogen": 0}, "what": "one periodic stack of amorphous Ga₀.₈Hf₀.₂O₁.₆ and GaN(0001), with two interfaces", "formula": "Ga156Hf9H18N120O81", "method": "Quenched from the melt with the learned potential PET-MAD, and partly relaxed in r²SCAN with the channel's inner planes held. The barriers use this stack's line-up, HSE06 edges for the channel, and dielectric-dependent PBE0 edges for the vibrating glass. The channel is two mirrored halves, whose backs are capped with hydrogen and face each other across a gap.", "check_against_measurements": {"summary": "Barriers for holes were compared with 18 photoemission values from three groups, mostly of simple oxides on GaN. A change of insulator within one group's values was 0.63 eV off, against 1.03 eV for predicting no change, but among the metal oxides alone it was hardly better than predicting no change. Barriers for electrons failed the same check (1.6 eV off, no better than no change), and oxynitrides, the interface's own dipole and the other properties are unchecked.", "properties": {"barrier for holes": {"bar": "missed, with an error in a change of 0.63 eV, where 0.5 was allowed and predicting no change gives 1.03", "least_change_taken_as_resolved": "0.65 eV"}}, "failed": {"barrier for electrons": "an error in a change of 1.63 eV, against a bar of 0.50 and 1.60 for predicting no change"}}, "known_limit": "Against 12 measured cases on GaN and SiC, ten of this method's conduction edges were within about 0.8 eV, as often high as low. MgO's was about 3 eV too low, and that of an oxide of Al and Ti 1.5 eV too high. So a change in the barrier for electrons between insulators was no better than predicting none.", "caveats": ["By our own rule, a cell is partly crystallised if its cations' strongest Bragg peak is over half a perfect crystal's. Glassy ones have 0.15 to 0.4 of it, and some lie between.", "The hybrid's gaps of these glasses can miss those of real films by about 2 eV either way. Silica's is 9.9 eV against a measured 8.9 (Afanas'ev and Stesmans, 2000), and MgO's barriers on GaN are 2.3 eV for holes and 0.1 for electrons, against a measured 1.2 and 2.8 (Supardan and colleagues, 2019)."], "against_photoemission": "This very pair wasn't compared. In the check's Ga₂O₃ on GaN, the insulator's conduction edge over the channel's valence edge is 0.38 eV below one group's measured value, and the barrier for holes is within 0.1 eV of one group's measured value. This design may miss by another amount.", "quench_ps": 13.8, "partly_crystallised": false, "strongest_bragg_peak_of_the_cations": 0.24, "barriers_ev": {"electrons": 0.793, "holes": 1.129}, "r2scan_gap_at_one_k_point_ev": 2.091, "largest_force_left_ev_angstrom": 0.045, "structure_from_learned_potential": {"lattice_angstrom": [[9.567, 5.524, 0.0], [-9.567, 5.524, 0.0], [0.0, 0.0, 46.084]], "sites_fractional": [["Ga", 0.9986, 0.4963, 0.6078], ["Ga", 0.1609, 0.829, 0.608], ["Ga", 0.9941, 0.9937, 0.6083], ["Ga", 0.1669, 0.3277, 0.6093], ["Ga", 0.3291, 0.6623, 0.6071], ["Ga", 0.3293, 0.1624, 0.6095], ["Ga", 0.4968, 0.4931, 0.6104], ["Ga", 0.667, 0.8263, 0.6076], ["Ga", 0.4998, 0.995, 0.6077], ["Ga", 0.6647, 0.3293, 0.6093], ["Ga", 0.8247, 0.6554, 0.6112], ["Ga", 0.8326, 0.1661, 0.6081], ["N", 0.1638, 0.6645, 0.5942], ["N", 0.3318, 0.9959, 0.5958], ["N", 0.1621, 0.1604, 0.5947], ["N", 0.3311, 0.496, 0.5954], ["N", 0.4992, 0.8279, 0.5946], ["N", 0.4969, 0.3264, 0.5951], ["N", 0.6612, 0.6588, 0.5946], ["N", 0.8301, 0.9981, 0.5951], ["N", 0.665, 0.1632, 0.5948], ["N", 0.8317, 0.4933, 0.5949], ["N", 0.9923, 0.8254, 0.5952], ["N", 0.0011, 0.33, 0.5949], ["Ga", 0.1662, 0.6665, 0.5521], ["Ga", 0.3332, 1.0, 0.5528], ["Ga", 0.1662, 0.166, 0.5525], ["Ga", 0.3336, 0.4991, 0.5528], ["Ga", 0.5003, 0.8327, 0.5522], ["Ga", 0.4998, 0.3326, 0.5529], ["Ga", 0.666, 0.6649, 0.5527], ["Ga", 0.8331, 1.0, 0.5524], ["Ga", 0.6667, 0.167, 0.5524], ["Ga", 0.8329, 0.4995, 0.5528], ["Ga", 0.9982, 0.8315, 0.5529], ["Ga", 0.0006, 0.3331, 0.5525], ["N", 0.0, 0.5, 0.5386], ["N", 0.1667, 0.8333, 0.5386], ["N", 0.0, 0.0, 0.5386], ["N", 0.1667, 0.3333, 0.5386], ["N", 0.3333, 0.6667, 0.5386], ["N", 0.3333, 0.1667, 0.5386], ["N", 0.5, 0.5, 0.5386], ["N", 0.6667, 0.8333, 0.5386], ["N", 0.5, 0.0, 0.5386], ["N", 0.6667, 0.3333, 0.5386], ["N", 0.8333, 0.6667, 0.5386], ["N", 0.8333, 0.1667, 0.5386], ["Ga", 0.0, 0.5, 0.4961], ["Ga", 0.1667, 0.8333, 0.4961], ["Ga", 0.0, 0.0, 0.4961], ["Ga", 0.1667, 0.3333, 0.4961], ["Ga", 0.3333, 0.6667, 0.4961], ["Ga", 0.3333, 0.1667, 0.4961], ["Ga", 0.5, 0.5, 0.4961], ["Ga", 0.6667, 0.8333, 0.4961], ["Ga", 0.5, 0.0, 0.4961], ["Ga", 0.6667, 0.3333, 0.4961], ["Ga", 0.8333, 0.6667, 0.4961], ["Ga", 0.8333, 0.1667, 0.4961], ["N", 0.1667, 0.6667, 0.4822], ["N", 0.3333, 1.0, 0.4822], ["N", 0.1667, 0.1667, 0.4822], ["N", 0.3333, 0.5, 0.4822], ["N", 0.5, 0.8333, 0.4822], ["N", 0.5, 0.3333, 0.4822], ["N", 0.6667, 0.6667, 0.4822], ["N", 0.8333, 1.0, 0.4822], ["N", 0.6667, 0.1667, 0.4822], ["N", 0.8333, 0.5, 0.4822], ["N", 0.0, 0.8333, 0.4822], ["N", 1.0, 0.3333, 0.4822], ["Ga", 0.1667, 0.6667, 0.4398], ["Ga", 0.3333, 1.0, 0.4398], ["Ga", 0.1667, 0.1667, 0.4398], ["Ga", 0.3333, 0.5, 0.4398], ["Ga", 0.5, 0.8333, 0.4398], ["Ga", 0.5, 0.3333, 0.4398], ["Ga", 0.6667, 0.6667, 0.4398], ["Ga", 0.8333, 1.0, 0.4398], ["Ga", 0.6667, 0.1667, 0.4398], ["Ga", 0.8333, 0.5, 0.4398], ["Ga", 0.0, 0.8333, 0.4398], ["Ga", 1.0, 0.3333, 0.4398], ["N", 0.0, 0.5, 0.4259], ["N", 0.1667, 0.8333, 0.4259], ["N", 0.0, 0.0, 0.4259], ["N", 0.1667, 0.3333, 0.4259], ["N", 0.3333, 0.6667, 0.4259], ["N", 0.3333, 0.1667, 0.4259], ["N", 0.5, 0.5, 0.4259], ["N", 0.6667, 0.8333, 0.4259], ["N", 0.5, 0.0, 0.4259], ["N", 0.6667, 0.3333, 0.4259], ["N", 0.8333, 0.6667, 0.4259], ["N", 0.8333, 0.1667, 0.4259], ["Ga", 0.0, 0.5, 0.3834], ["Ga", 0.1667, 0.8333, 0.3834], ["Ga", 0.0, 0.0, 0.3834], ["Ga", 0.1667, 0.3333, 0.3834], ["Ga", 0.3333, 0.6667, 0.3834], ["Ga", 0.3333, 0.1667, 0.3834], ["Ga", 0.5, 0.5, 0.3834], ["Ga", 0.6667, 0.8333, 0.3834], ["Ga", 0.5, 0.0, 0.3834], ["Ga", 0.6667, 0.3333, 0.3834], ["Ga", 0.8333, 0.6667, 0.3834], ["Ga", 0.8333, 0.1667, 0.3834], ["N", 0.1667, 0.6667, 0.3695], ["N", 0.3333, 1.0, 0.3695], ["N", 0.1667, 0.1667, 0.3695], ["N", 0.3333, 0.5, 0.3695], ["N", 0.5, 0.8333, 0.3695], ["N", 0.5, 0.3333, 0.3695], ["N", 0.6667, 0.6667, 0.3695], ["N", 0.8333, 1.0, 0.3695], ["N", 0.6667, 0.1667, 0.3695], ["N", 0.8333, 0.5, 0.3695], ["N", 0.0, 0.8333, 0.3695], ["N", 1.0, 0.3333, 0.3695], ["H", 0.3333, 1.0, 0.3474], ["H", 0.1667, 0.1667, 0.3474], ["H", 0.3333, 0.5, 0.3474], ["H", 0.5, 0.8333, 0.3474], ["H", 0.6667, 0.6667, 0.3474], ["H", 0.6667, 0.1667, 0.3474], ["H", 0.8333, 0.5, 0.3474], ["H", 0.0, 0.8333, 0.3474], ["H", 1.0, 0.3333, 0.3474], ["Ga", 0.9981, 0.4969, 0.9981], ["Ga", 0.1696, 0.8357, 0.0027], ["Ga", 0.0019, 0.0073, 0.0001], ["Ga", 0.1746, 0.3386, 0.9986], ["Ga", 0.3278, 0.6633, 0.999], ["Ga", 0.3309, 0.168, 0.0005], ["Ga", 0.5059, 0.506, 0.9994], ["Ga", 0.6686, 0.8357, 0.0018], ["Ga", 0.5014, 0.002, 0.0008], ["Ga", 0.6636, 0.3286, 0.998], ["Ga", 0.8374, 0.6708, 0.9995], ["Ga", 0.8364, 0.1698, 0.0035], ["N", 0.1624, 0.6634, 0.0141], ["N", 0.3357, 0.0041, 0.0148], ["N", 0.1681, 0.1704, 0.0142], ["N", 0.3396, 0.5058, 0.0139], ["N", 0.4969, 0.8319, 0.0131], ["N", 0.5008, 0.3351, 0.0126], ["N", 0.6719, 0.6695, 0.0143], ["N", 0.8353, 0.0014, 0.0154], ["N", 0.666, 0.1672, 0.0149], ["N", 0.8307, 0.4984, 0.0119], ["N", 0.002, 0.8387, 0.0136], ["N", 0.0074, 0.3378, 0.0139], ["Ga", 0.166, 0.6652, 0.0563], ["Ga", 0.334, 0.001, 0.0568], ["Ga", 0.1669, 0.1675, 0.0563], ["Ga", 0.3343, 0.5009, 0.056], ["Ga", 0.499, 0.8327, 0.056], ["Ga", 0.5006, 0.3339, 0.0556], ["Ga", 0.6673, 0.6665, 0.0564], ["Ga", 0.834, 1.0, 0.0571], ["Ga", 0.6661, 0.167, 0.0568], ["Ga", 0.833, 0.4994, 0.0553], ["Ga", 0.9998, 0.8342, 0.0563], ["Ga", 0.0024, 0.335, 0.0562], ["N", 0.0, 0.5, 0.0702], ["N", 0.1667, 0.8333, 0.0702], ["N", 0.0, 0.0, 0.0702], ["N", 0.1667, 0.3333, 0.0702], ["N", 0.3333, 0.6667, 0.0702], ["N", 0.3333, 0.1667, 0.0702], ["N", 0.5, 0.5, 0.0702], ["N", 0.6667, 0.8333, 0.0702], ["N", 0.5, 0.0, 0.0702], ["N", 0.6667, 0.3333, 0.0702], ["N", 0.8333, 0.6667, 0.0702], ["N", 0.8333, 0.1667, 0.0702], ["Ga", 0.0, 0.5, 0.1127], ["Ga", 0.1667, 0.8333, 0.1127], ["Ga", 0.0, 0.0, 0.1127], ["Ga", 0.1667, 0.3333, 0.1127], ["Ga", 0.3333, 0.6667, 0.1127], ["Ga", 0.3333, 0.1667, 0.1127], ["Ga", 0.5, 0.5, 0.1127], ["Ga", 0.6667, 0.8333, 0.1127], ["Ga", 0.5, 0.0, 0.1127], ["Ga", 0.6667, 0.3333, 0.1127], ["Ga", 0.8333, 0.6667, 0.1127], ["Ga", 0.8333, 0.1667, 0.1127], ["N", 0.1667, 0.6667, 0.1266], ["N", 0.3333, 1.0, 0.1266], ["N", 0.1667, 0.1667, 0.1266], ["N", 0.3333, 0.5, 0.1266], ["N", 0.5, 0.8333, 0.1266], ["N", 0.5, 0.3333, 0.1266], ["N", 0.6667, 0.6667, 0.1266], ["N", 0.8333, 1.0, 0.1266], ["N", 0.6667, 0.1667, 0.1266], ["N", 0.8333, 0.5, 0.1266], ["N", 0.0, 0.8333, 0.1266], ["N", 1.0, 0.3333, 0.1266], ["Ga", 0.1667, 0.6667, 0.1691], ["Ga", 0.3333, 1.0, 0.1691], ["Ga", 0.1667, 0.1667, 0.1691], ["Ga", 0.3333, 0.5, 0.1691], ["Ga", 0.5, 0.8333, 0.1691], ["Ga", 0.5, 0.3333, 0.1691], ["Ga", 0.6667, 0.6667, 0.1691], ["Ga", 0.8333, 1.0, 0.1691], ["Ga", 0.6667, 0.1667, 0.1691], ["Ga", 0.8333, 0.5, 0.1691], ["Ga", 0.0, 0.8333, 0.1691], ["Ga", 1.0, 0.3333, 0.1691], ["N", 0.0, 0.5, 0.183], ["N", 0.1667, 0.8333, 0.183], ["N", 0.0, 0.0, 0.183], ["N", 0.1667, 0.3333, 0.183], ["N", 0.3333, 0.6667, 0.183], ["N", 0.3333, 0.1667, 0.183], ["N", 0.5, 0.5, 0.183], ["N", 0.6667, 0.8333, 0.183], ["N", 0.5, 0.0, 0.183], ["N", 0.6667, 0.3333, 0.183], ["N", 0.8333, 0.6667, 0.183], ["N", 0.8333, 0.1667, 0.183], ["Ga", 0.0, 0.5, 0.2254], ["Ga", 0.1667, 0.8333, 0.2254], ["Ga", 0.0, 0.0, 0.2254], ["Ga", 0.1667, 0.3333, 0.2254], ["Ga", 0.3333, 0.6667, 0.2254], ["Ga", 0.3333, 0.1667, 0.2254], ["Ga", 0.5, 0.5, 0.2254], ["Ga", 0.6667, 0.8333, 0.2254], ["Ga", 0.5, 0.0, 0.2254], ["Ga", 0.6667, 0.3333, 0.2254], ["Ga", 0.8333, 0.6667, 0.2254], ["Ga", 0.8333, 0.1667, 0.2254], ["N", 0.1667, 0.6667, 0.2393], ["N", 0.3333, 1.0, 0.2393], ["N", 0.1667, 0.1667, 0.2393], ["N", 0.3333, 0.5, 0.2393], ["N", 0.5, 0.8333, 0.2393], ["N", 0.5, 0.3333, 0.2393], ["N", 0.6667, 0.6667, 0.2393], ["N", 0.8333, 1.0, 0.2393], ["N", 0.6667, 0.1667, 0.2393], ["N", 0.8333, 0.5, 0.2393], ["N", 0.0, 0.8333, 0.2393], ["N", 1.0, 0.3333, 0.2393], ["H", 0.3333, 1.0, 0.2615], ["H", 0.1667, 0.1667, 0.2615], ["H", 0.3333, 0.5, 0.2615], ["H", 0.5, 0.8333, 0.2615], ["H", 0.6667, 0.6667, 0.2615], ["H", 0.6667, 0.1667, 0.2615], ["H", 0.8333, 0.5, 0.2615], ["H", 0.0, 0.8333, 0.2615], ["H", 1.0, 0.3333, 0.2615], ["O", 0.7182, 0.5465, 0.8465], ["Hf", 0.8066, 0.6648, 0.7234], ["O", 0.7716, 0.1004, 0.9134], ["O", 0.0029, 0.8559, 0.8583], ["Ga", 0.6224, 0.9588, 0.7169], ["Ga", 0.6687, 0.1609, 0.6654], ["Hf", 0.3295, 0.1376, 0.7811], ["O", 0.1787, 0.8356, 0.9628], ["Ga", 0.8178, 0.7263, 0.862], ["O", 0.4702, 0.2972, 0.6916], ["O", 0.1614, 0.3174, 0.6499], ["Ga", 0.7893, 0.1113, 0.8188], ["O", 0.5313, 0.2953, 0.8577], ["Hf", 0.2054, 0.8887, 0.8835], ["O", 0.7828, 0.6143, 0.6485], ["O", 0.77, 0.6387, 0.8989], ["Ga", 0.8217, 0.8975, 0.6745], ["Ga", 0.158, 0.3639, 0.7263], ["Ga", 0.3811, 0.2208, 0.8833], ["Ga", 0.6131, 0.3824, 0.8237], ["O", 0.3307, 0.6925, 0.6476], ["O", 0.9116, 0.9775, 0.7618], ["O", 0.6947, 0.8506, 0.9624], ["O", 0.2297, 0.2549, 0.9081], ["O", 0.6839, 0.7487, 0.7369], ["O", 0.1887, 0.9989, 0.7521], ["O", 0.6109, 0.9448, 0.7564], ["O", 0.1686, 0.1235, 0.807], ["Ga", 0.1648, 0.6728, 0.6644], ["Ga", 0.5045, 0.8185, 0.6622], ["O", 0.1009, 0.929, 0.9171], ["O", 0.163, 0.4339, 0.8528], ["O", 0.3163, 0.4454, 0.7023], ["O", 0.1495, 0.1382, 0.6982], ["O", 0.9433, 0.8675, 0.7017], ["O", 0.0093, 0.3587, 0.9115], ["O", 0.42, 0.5694, 0.7533], ["Ga", 0.5808, 0.7815, 0.8293], ["O", 0.0903, 0.6808, 0.9137], ["O", 0.2623, 0.5271, 0.9072], ["O", 0.0226, 0.1377, 0.8725], ["O", 0.4906, 0.7794, 0.7011], ["Hf", 0.2168, 0.6126, 0.8338], ["O", 0.7549, 0.13, 0.8556], ["Ga", 0.3236, 0.3188, 0.6735], ["O", 0.9102, 0.0288, 0.8218], ["Ga", 0.0738, 0.0406, 0.8433], ["Ga", 0.6625, 0.4461, 0.8843], ["Ga", 0.5454, 0.5422, 0.7766], ["O", 0.2962, 0.6601, 0.9584], ["O", 0.8416, 0.1992, 0.6489], ["O", 0.1401, 0.6615, 0.7031], ["O", 0.5408, 0.5383, 0.9597], ["O", 0.3187, 0.806, 0.7528], ["Ga", 0.1833, 0.8249, 0.7322], ["O", 0.2302, 0.3666, 0.9608], ["O", 0.9721, 0.9656, 0.6484], ["O", 0.6557, 0.3088, 0.6497], ["Hf", 0.8208, 0.2934, 0.9306], ["Ga", 0.0216, 0.7613, 0.9385], ["O", 0.663, 0.8195, 0.6484], ["O", 0.4731, 0.4477, 0.6488], ["O", 0.4912, 0.3906, 0.9053], ["O", 0.6308, 0.5938, 0.6959], ["Ga", 0.4044, 0.7024, 0.8925], ["O", 0.3877, 0.0878, 0.9074], ["O", 0.6198, 0.9469, 0.8098], ["Ga", 0.4615, 0.9095, 0.7843], ["Hf", 0.8174, 0.0218, 0.878], ["Ga", 0.6426, 0.4634, 0.6703], ["Ga", 0.7193, 0.8618, 0.7682], ["O", 0.3244, 0.1629, 0.9595], ["O", 0.2429, 0.0692, 0.8622], ["O", 0.3701, 0.7145, 0.8002], ["O", 0.6367, 0.7144, 0.7971], ["O", 0.1984, 0.7535, 0.8553], ["O", 0.1322, 0.4799, 0.7528], ["Hf", 0.1412, 0.9834, 0.673], ["Ga", 0.2945, 0.6336, 0.7643], ["O", 0.0076, 0.0473, 0.9598], ["O", 0.747, 0.3637, 0.9022], ["O", 0.3639, 0.8369, 0.9051], ["O", 0.5337, 0.9915, 0.6478], ["O", 0.1495, 0.8201, 0.6487], ["Hf", 0.3764, 0.453, 0.9305], ["Ga", 0.6764, 0.3528, 0.7618], ["O", 0.4753, 0.995, 0.9602], ["O", 0.0719, 0.5481, 0.804], ["O", 0.8196, 0.8974, 0.9137], ["O", 0.3943, 0.0218, 0.7969], ["Ga", 0.4937, 0.6129, 0.7144], ["O", 0.0355, 0.5014, 0.6478], ["Ga", 0.3315, 0.8318, 0.9445], ["O", 0.4266, 0.6983, 0.8534], ["Ga", 0.1618, 0.1029, 0.9353], ["O", 0.6455, 0.2842, 0.958], ["O", 0.8548, 0.3924, 0.7492], ["O", 0.708, 0.3276, 0.7998], ["Ga", 0.1183, 0.3274, 0.8851], ["O", 0.9177, 0.229, 0.7915], ["O", 0.6819, 0.5235, 0.7564], ["Ga", 0.0154, 0.3349, 0.6645], ["Ga", 0.447, 0.1444, 0.7111], ["O", 0.9944, 0.6975, 0.7397], ["O", 0.9759, 0.4723, 0.958], ["O", 0.1288, 0.2207, 0.7522], ["Ga", 0.4749, 0.1512, 0.9424], ["O", 0.8572, 0.6973, 0.9586], ["O", 0.5204, 0.6617, 0.9135], ["O", 0.2807, 0.9687, 0.7024], ["O", 0.4945, 0.211, 0.7495], ["Ga", 0.1204, 0.5385, 0.9297], ["Ga", 0.0591, 0.0412, 0.7328], ["Ga", 0.018, 0.1286, 0.7877], ["O", 0.7179, 0.8244, 0.8579], ["Ga", 0.8279, 0.0182, 0.9445], ["O", 0.7775, 0.0079, 0.6957], ["Ga", 0.969, 0.4086, 0.7798], ["Ga", 0.966, 0.51, 0.7177], ["O", 0.2808, 0.139, 0.6486], ["Hf", 0.7007, 0.7082, 0.9325], ["O", 0.8063, 0.5043, 0.701], ["O", 0.8312, 0.1661, 0.9645], ["O", 0.5942, 0.1067, 0.7026], ["O", 0.4735, 0.371, 0.7966], ["O", 0.0124, 0.3629, 0.7033]]}, "structure_after_r2scan": {"lattice_angstrom": [[9.567, 5.524, 0.0], [-9.567, 5.524, 0.0], [0.0, 0.0, 46.084]], "sites_fractional": [["Ga", 0.9998, 0.4982, 0.6079], ["Ga", 0.1618, 0.831, 0.6081], ["Ga", 0.9954, 0.9958, 0.6082], ["Ga", 0.1677, 0.3294, 0.6094], ["Ga", 0.3304, 0.6645, 0.6073], ["Ga", 0.3304, 0.1642, 0.6094], ["Ga", 0.4972, 0.4947, 0.6104], ["Ga", 0.668, 0.828, 0.6078], ["Ga", 0.5012, 0.9972, 0.6078], ["Ga", 0.6656, 0.3311, 0.6096], ["Ga", 0.8255, 0.6569, 0.6111], ["Ga", 0.8337, 0.1683, 0.6082], ["N", 0.1651, 0.6665, 0.5943], ["N", 0.3329, 0.9974, 0.5957], ["N", 0.1633, 0.1625, 0.5946], ["N", 0.3317, 0.4978, 0.5955], ["N", 0.5004, 0.83, 0.5947], ["N", 0.498, 0.3283, 0.5952], ["N", 0.6618, 0.6605, 0.5946], ["N", 0.831, 1.0, 0.5951], ["N", 0.6662, 0.1652, 0.5948], ["N", 0.8328, 0.4946, 0.595], ["N", 0.9933, 0.8272, 0.5952], ["N", 0.0022, 0.3319, 0.5949], ["Ga", 0.1663, 0.6668, 0.5521], ["Ga", 0.3334, 0.0002, 0.5528], ["Ga", 0.1663, 0.1664, 0.5526], ["Ga", 0.3336, 0.4994, 0.5529], ["Ga", 0.5004, 0.833, 0.5523], ["Ga", 0.5, 0.3328, 0.553], ["Ga", 0.666, 0.6652, 0.5528], ["Ga", 0.8332, 0.0002, 0.5525], ["Ga", 0.6669, 0.1674, 0.5525], ["Ga", 0.833, 0.4996, 0.5529], ["Ga", 0.9982, 0.8317, 0.5529], ["Ga", 0.0008, 0.3334, 0.5526], ["N", 0.0, 0.5, 0.5386], ["N", 0.1667, 0.8333, 0.5386], ["N", 0.0, 0.0, 0.5386], ["N", 0.1667, 0.3333, 0.5386], ["N", 0.3333, 0.6667, 0.5386], ["N", 0.3333, 0.1667, 0.5386], ["N", 0.5, 0.5, 0.5386], ["N", 0.6667, 0.8333, 0.5386], ["N", 0.5, 0.0, 0.5386], ["N", 0.6667, 0.3333, 0.5386], ["N", 0.8333, 0.6667, 0.5386], ["N", 0.8333, 0.1667, 0.5386], ["Ga", 0.0, 0.5, 0.4961], ["Ga", 0.1667, 0.8333, 0.4961], ["Ga", 0.0, 0.0, 0.4961], ["Ga", 0.1667, 0.3333, 0.4961], ["Ga", 0.3333, 0.6667, 0.4961], ["Ga", 0.3333, 0.1667, 0.4961], ["Ga", 0.5, 0.5, 0.4961], ["Ga", 0.6667, 0.8333, 0.4961], ["Ga", 0.5, 0.0, 0.4961], ["Ga", 0.6667, 0.3333, 0.4961], ["Ga", 0.8333, 0.6667, 0.4961], ["Ga", 0.8333, 0.1667, 0.4961], ["N", 0.1667, 0.6667, 0.4822], ["N", 0.3333, 1.0, 0.4822], ["N", 0.1667, 0.1667, 0.4822], ["N", 0.3333, 0.5, 0.4822], ["N", 0.5, 0.8333, 0.4822], ["N", 0.5, 0.3333, 0.4822], ["N", 0.6667, 0.6667, 0.4822], ["N", 0.8333, 1.0, 0.4822], ["N", 0.6667, 0.1667, 0.4822], ["N", 0.8333, 0.5, 0.4822], ["N", 0.0, 0.8333, 0.4822], ["N", 1.0, 0.3333, 0.4822], ["Ga", 0.1667, 0.6667, 0.4398], ["Ga", 0.3333, 1.0, 0.4398], ["Ga", 0.1667, 0.1667, 0.4398], ["Ga", 0.3333, 0.5, 0.4398], ["Ga", 0.5, 0.8333, 0.4398], ["Ga", 0.5, 0.3333, 0.4398], ["Ga", 0.6667, 0.6667, 0.4398], ["Ga", 0.8333, 1.0, 0.4398], ["Ga", 0.6667, 0.1667, 0.4398], ["Ga", 0.8333, 0.5, 0.4398], ["Ga", 0.0, 0.8333, 0.4398], ["Ga", 1.0, 0.3333, 0.4398], ["N", 0.0, 0.5, 0.4259], ["N", 0.1667, 0.8333, 0.4259], ["N", 0.0, 0.0, 0.4259], ["N", 0.1667, 0.3333, 0.4259], ["N", 0.3333, 0.6667, 0.4259], ["N", 0.3333, 0.1667, 0.4259], ["N", 0.5, 0.5, 0.4259], ["N", 0.6667, 0.8333, 0.4259], ["N", 0.5, 0.0, 0.4259], ["N", 0.6667, 0.3333, 0.4259], ["N", 0.8333, 0.6667, 0.4259], ["N", 0.8333, 0.1667, 0.4259], ["Ga", 0.0, 0.5, 0.3834], ["Ga", 0.1667, 0.8333, 0.3834], ["Ga", 0.0, 0.0, 0.3834], ["Ga", 0.1667, 0.3333, 0.3834], ["Ga", 0.3333, 0.6667, 0.3834], ["Ga", 0.3333, 0.1667, 0.3834], ["Ga", 0.5, 0.5, 0.3834], ["Ga", 0.6667, 0.8333, 0.3834], ["Ga", 0.5, 0.0, 0.3834], ["Ga", 0.6667, 0.3333, 0.3834], ["Ga", 0.8333, 0.6667, 0.3834], ["Ga", 0.8333, 0.1667, 0.3834], ["N", 0.1667, 0.6667, 0.3695], ["N", 0.3333, 1.0, 0.3695], ["N", 0.1667, 0.1667, 0.3695], ["N", 0.3333, 0.5, 0.3695], ["N", 0.5, 0.8333, 0.3695], ["N", 0.5, 0.3333, 0.3695], ["N", 0.6667, 0.6667, 0.3695], ["N", 0.8333, 1.0, 0.3695], ["N", 0.6667, 0.1667, 0.3695], ["N", 0.8333, 0.5, 0.3695], ["N", 0.0, 0.8333, 0.3695], ["N", 1.0, 0.3333, 0.3695], ["H", 0.3333, 1.0, 0.3474], ["H", 0.1667, 0.1667, 0.3474], ["H", 0.3333, 0.5, 0.3474], ["H", 0.5, 0.8333, 0.3474], ["H", 0.6667, 0.6667, 0.3474], ["H", 0.6667, 0.1667, 0.3474], ["H", 0.8333, 0.5, 0.3474], ["H", 0.0, 0.8333, 0.3474], ["H", 1.0, 0.3333, 0.3474], ["Ga", 0.9989, 0.4987, 0.998], ["Ga", 0.1697, 0.8369, 0.0026], ["Ga", 0.0021, 0.0091, 0.0], ["Ga", 0.175, 0.3401, 0.9985], ["Ga", 0.3282, 0.6646, 0.999], ["Ga", 0.3311, 0.1692, 0.0004], ["Ga", 0.5063, 0.5077, 0.9992], ["Ga", 0.6689, 0.8372, 0.0017], ["Ga", 0.5017, 0.0034, 0.0008], ["Ga", 0.6639, 0.3299, 0.998], ["Ga", 0.8379, 0.6724, 0.9993], ["Ga", 0.8369, 0.1716, 0.0033], ["N", 0.1628, 0.6648, 0.0141], ["N", 0.336, 0.0053, 0.0148], ["N", 0.1687, 0.1718, 0.0142], ["N", 0.3401, 0.5071, 0.0139], ["N", 0.4974, 0.8333, 0.0131], ["N", 0.5012, 0.3366, 0.0125], ["N", 0.6725, 0.6711, 0.0142], ["N", 0.8358, 0.0032, 0.0153], ["N", 0.6664, 0.1685, 0.0148], ["N", 0.8313, 0.4999, 0.0118], ["N", 0.0024, 0.8402, 0.0135], ["N", 0.0081, 0.3396, 0.0138], ["Ga", 0.1659, 0.6653, 0.0562], ["Ga", 0.334, 0.0012, 0.0567], ["Ga", 0.1669, 0.1677, 0.0563], ["Ga", 0.3343, 0.501, 0.0559], ["Ga", 0.4989, 0.8328, 0.056], ["Ga", 0.5005, 0.334, 0.0555], ["Ga", 0.6674, 0.6667, 0.0563], ["Ga", 0.8341, 0.0003, 0.057], ["Ga", 0.6661, 0.1671, 0.0567], ["Ga", 0.833, 0.4997, 0.0552], ["Ga", 0.9997, 0.8344, 0.0562], ["Ga", 0.0025, 0.3353, 0.0561], ["N", 0.0, 0.5, 0.0702], ["N", 0.1667, 0.8333, 0.0702], ["N", 0.0, 0.0, 0.0702], ["N", 0.1667, 0.3333, 0.0702], ["N", 0.3333, 0.6667, 0.0702], ["N", 0.3333, 0.1667, 0.0702], ["N", 0.5, 0.5, 0.0702], ["N", 0.6667, 0.8333, 0.0702], ["N", 0.5, 0.0, 0.0702], ["N", 0.6667, 0.3333, 0.0702], ["N", 0.8333, 0.6667, 0.0702], ["N", 0.8333, 0.1667, 0.0702], ["Ga", 0.0, 0.5, 0.1127], ["Ga", 0.1667, 0.8333, 0.1127], ["Ga", 0.0, 0.0, 0.1127], ["Ga", 0.1667, 0.3333, 0.1127], ["Ga", 0.3333, 0.6667, 0.1127], ["Ga", 0.3333, 0.1667, 0.1127], ["Ga", 0.5, 0.5, 0.1127], ["Ga", 0.6667, 0.8333, 0.1127], ["Ga", 0.5, 0.0, 0.1127], ["Ga", 0.6667, 0.3333, 0.1127], ["Ga", 0.8333, 0.6667, 0.1127], ["Ga", 0.8333, 0.1667, 0.1127], ["N", 0.1667, 0.6667, 0.1266], ["N", 0.3333, 1.0, 0.1266], ["N", 0.1667, 0.1667, 0.1266], ["N", 0.3333, 0.5, 0.1266], ["N", 0.5, 0.8333, 0.1266], ["N", 0.5, 0.3333, 0.1266], ["N", 0.6667, 0.6667, 0.1266], ["N", 0.8333, 1.0, 0.1266], ["N", 0.6667, 0.1667, 0.1266], ["N", 0.8333, 0.5, 0.1266], ["N", 0.0, 0.8333, 0.1266], ["N", 1.0, 0.3333, 0.1266], ["Ga", 0.1667, 0.6667, 0.1691], ["Ga", 0.3333, 1.0, 0.1691], ["Ga", 0.1667, 0.1667, 0.1691], ["Ga", 0.3333, 0.5, 0.1691], ["Ga", 0.5, 0.8333, 0.1691], ["Ga", 0.5, 0.3333, 0.1691], ["Ga", 0.6667, 0.6667, 0.1691], ["Ga", 0.8333, 1.0, 0.1691], ["Ga", 0.6667, 0.1667, 0.1691], ["Ga", 0.8333, 0.5, 0.1691], ["Ga", 0.0, 0.8333, 0.1691], ["Ga", 1.0, 0.3333, 0.1691], ["N", 0.0, 0.5, 0.183], ["N", 0.1667, 0.8333, 0.183], ["N", 0.0, 0.0, 0.183], ["N", 0.1667, 0.3333, 0.183], ["N", 0.3333, 0.6667, 0.183], ["N", 0.3333, 0.1667, 0.183], ["N", 0.5, 0.5, 0.183], ["N", 0.6667, 0.8333, 0.183], ["N", 0.5, 0.0, 0.183], ["N", 0.6667, 0.3333, 0.183], ["N", 0.8333, 0.6667, 0.183], ["N", 0.8333, 0.1667, 0.183], ["Ga", 0.0, 0.5, 0.2254], ["Ga", 0.1667, 0.8333, 0.2254], ["Ga", 0.0, 0.0, 0.2254], ["Ga", 0.1667, 0.3333, 0.2254], ["Ga", 0.3333, 0.6667, 0.2254], ["Ga", 0.3333, 0.1667, 0.2254], ["Ga", 0.5, 0.5, 0.2254], ["Ga", 0.6667, 0.8333, 0.2254], ["Ga", 0.5, 0.0, 0.2254], ["Ga", 0.6667, 0.3333, 0.2254], ["Ga", 0.8333, 0.6667, 0.2254], ["Ga", 0.8333, 0.1667, 0.2254], ["N", 0.1667, 0.6667, 0.2393], ["N", 0.3333, 1.0, 0.2393], ["N", 0.1667, 0.1667, 0.2393], ["N", 0.3333, 0.5, 0.2393], ["N", 0.5, 0.8333, 0.2393], ["N", 0.5, 0.3333, 0.2393], ["N", 0.6667, 0.6667, 0.2393], ["N", 0.8333, 1.0, 0.2393], ["N", 0.6667, 0.1667, 0.2393], ["N", 0.8333, 0.5, 0.2393], ["N", 0.0, 0.8333, 0.2393], ["N", 1.0, 0.3333, 0.2393], ["H", 0.3333, 1.0, 0.2615], ["H", 0.1667, 0.1667, 0.2615], ["H", 0.3333, 0.5, 0.2615], ["H", 0.5, 0.8333, 0.2615], ["H", 0.6667, 0.6667, 0.2615], ["H", 0.6667, 0.1667, 0.2615], ["H", 0.8333, 0.5, 0.2615], ["H", 0.0, 0.8333, 0.2615], ["H", 1.0, 0.3333, 0.2615], ["O", 0.7213, 0.5545, 0.8461], ["Hf", 0.8099, 0.6741, 0.7232], ["O", 0.7687, 0.104, 0.9135], ["O", 0.0036, 0.8635, 0.8581], ["Ga", 0.6246, 0.9652, 0.7173], ["Ga", 0.6719, 0.1653, 0.6657], ["Hf", 0.3338, 0.1484, 0.7811], ["O", 0.1783, 0.8359, 0.9628], ["Ga", 0.8189, 0.7337, 0.8617], ["O", 0.4718, 0.3038, 0.6917], ["O", 0.163, 0.3218, 0.65], ["Ga", 0.7921, 0.1176, 0.8186], ["O", 0.5333, 0.3031, 0.8572], ["Hf", 0.209, 0.8969, 0.8837], ["O", 0.7832, 0.6163, 0.6482], ["O", 0.7708, 0.6455, 0.8986], ["Ga", 0.8257, 0.9073, 0.6743], ["Ga", 0.162, 0.3766, 0.7268], ["Ga", 0.3833, 0.2274, 0.8828], ["Ga", 0.6168, 0.3914, 0.8234], ["O", 0.3341, 0.6988, 0.6476], ["O", 0.9169, 0.9886, 0.7609], ["O", 0.6955, 0.8544, 0.9625], ["O", 0.2291, 0.2595, 0.9082], ["O", 0.6881, 0.7595, 0.7362], ["O", 0.1934, 0.0095, 0.7519], ["O", 0.6158, 0.9532, 0.7567], ["O", 0.1722, 0.1343, 0.8068], ["Ga", 0.1679, 0.6772, 0.6646], ["Ga", 0.5079, 0.8244, 0.6624], ["O", 0.1035, 0.9355, 0.9173], ["O", 0.1683, 0.4409, 0.8522], ["O", 0.3191, 0.4537, 0.7025], ["O", 0.1561, 0.1471, 0.6976], ["O", 0.9466, 0.8775, 0.7014], ["O", 0.0073, 0.3631, 0.9106], ["O", 0.4228, 0.5783, 0.7533], ["Ga", 0.5817, 0.7896, 0.8291], ["O", 0.0897, 0.6858, 0.9134], ["O", 0.2614, 0.532, 0.907], ["O", 0.0219, 0.1439, 0.8719], ["O", 0.4924, 0.7865, 0.7013], ["Hf", 0.2174, 0.6201, 0.8336], ["O", 0.7589, 0.1378, 0.8555], ["Ga", 0.3235, 0.3234, 0.6742], ["O", 0.9114, 0.0342, 0.8204], ["Ga", 0.075, 0.0471, 0.8427], ["Ga", 0.6637, 0.4532, 0.884], ["Ga", 0.5484, 0.5517, 0.7766], ["O", 0.2974, 0.6619, 0.9585], ["O", 0.8445, 0.2055, 0.6488], ["O", 0.1432, 0.6687, 0.7032], ["O", 0.5402, 0.5417, 0.9596], ["O", 0.3241, 0.8173, 0.7525], ["Ga", 0.1869, 0.8358, 0.7327], ["O", 0.2297, 0.3665, 0.9607], ["O", 0.9754, 0.9723, 0.6482], ["O", 0.6567, 0.3119, 0.65], ["Hf", 0.8197, 0.2975, 0.9304], ["Ga", 0.0222, 0.767, 0.9383], ["O", 0.6655, 0.8241, 0.6485], ["O", 0.4731, 0.4514, 0.649], ["O", 0.491, 0.3967, 0.905], ["O", 0.6331, 0.6007, 0.6958], ["Ga", 0.405, 0.7072, 0.8922], ["O", 0.3908, 0.0937, 0.9068], ["O", 0.618, 0.9558, 0.8107], ["Ga", 0.465, 0.919, 0.7846], ["Hf", 0.8172, 0.0279, 0.8781], ["Ga", 0.643, 0.4687, 0.6704], ["Ga", 0.7258, 0.8708, 0.7679], ["O", 0.3243, 0.164, 0.9594], ["O", 0.2436, 0.0758, 0.862], ["O", 0.3698, 0.7223, 0.8001], ["O", 0.6392, 0.7247, 0.7968], ["O", 0.2011, 0.761, 0.8556], ["O", 0.1349, 0.4901, 0.7535], ["Hf", 0.1445, 0.9879, 0.6728], ["Ga", 0.2985, 0.6443, 0.764], ["O", 0.0074, 0.0502, 0.9599], ["O", 0.7461, 0.3699, 0.9024], ["O", 0.3648, 0.8412, 0.9053], ["O", 0.5377, 0.9965, 0.6478], ["O", 0.1508, 0.8238, 0.6489], ["Hf", 0.3756, 0.4572, 0.9303], ["Ga", 0.6794, 0.3633, 0.7614], ["O", 0.4746, 0.9972, 0.9603], ["O", 0.067, 0.555, 0.8052], ["O", 0.8207, 0.9026, 0.9137], ["O", 0.3984, 0.0327, 0.7966], ["Ga", 0.4967, 0.6207, 0.7144], ["O", 0.0391, 0.5063, 0.6478], ["Ga", 0.3319, 0.8332, 0.9446], ["O", 0.4277, 0.7039, 0.8532], ["Ga", 0.1621, 0.1093, 0.9354], ["O", 0.6448, 0.2856, 0.958], ["O", 0.8577, 0.4028, 0.749], ["O", 0.7135, 0.3392, 0.7994], ["Ga", 0.1189, 0.3336, 0.8845], ["O", 0.9197, 0.2377, 0.7913], ["O", 0.6847, 0.5338, 0.7562], ["Ga", 0.0176, 0.34, 0.6648], ["Ga", 0.4497, 0.1515, 0.7112], ["O", 0.9981, 0.7084, 0.7396], ["O", 0.9764, 0.4757, 0.9578], ["O", 0.1343, 0.2318, 0.752], ["Ga", 0.4743, 0.1528, 0.9421], ["O", 0.8572, 0.7009, 0.9585], ["O", 0.52, 0.6667, 0.9136], ["O", 0.2838, 0.9761, 0.7024], ["O", 0.4977, 0.2211, 0.7493], ["Ga", 0.1181, 0.5425, 0.9288], ["Ga", 0.0657, 0.0531, 0.7325], ["Ga", 0.0215, 0.139, 0.7872], ["O", 0.7187, 0.832, 0.8577], ["Ga", 0.8278, 0.0223, 0.9444], ["O", 0.7766, 0.016, 0.6947], ["Ga", 0.9671, 0.4175, 0.7805], ["Ga", 0.9688, 0.5195, 0.7177], ["O", 0.2831, 0.1414, 0.6484], ["Hf", 0.7007, 0.7124, 0.9324], ["O", 0.8099, 0.5138, 0.7009], ["O", 0.8335, 0.1709, 0.9643], ["O", 0.5954, 0.1123, 0.7028], ["O", 0.4765, 0.3801, 0.7965], ["O", 0.0159, 0.371, 0.7035]]}, "definitions": "The barrier for holes is the channel's valence edge less the insulator's, and that for electrons is the insulator's conduction edge less the channel's. By our own rule, the glass's valence edge passes over one filled level for every 20 anions, which in oxides usually puts it 0.2 to 0.7 eV under the highest, and with nitrogen can put it further. Its conduction edge passes over up to as many empty levels that are spread over fewer than ten atoms.", "run_times": ["r²SCAN and HSE06 on the channel's crystal (4 atoms): 11 s on 16 vCPUs (Intel Xeon).", "melt, quench and vibrations of the glass with PET-MAD, 6 runs (117 atoms): 2,492 to 3,789 s each on 4 vCPUs (AMD EPYC).", "r²SCAN relaxation of the glass in the DFT code, 6 runs (117 atoms): 137 to 521 s each on 16 vCPUs (AMD EPYC, Intel Xeon).", "levels of the glass in the DFT code, once with HSE06 and twice with dielectric-dependent PBE0, 6 runs (117 atoms): 489 to 868 s each on 16 vCPUs (AMD EPYC).", "melt and quench of the insulator on the channel with PET-MAD, 10 runs (294 atoms): 1,114 to 2,622 s each on 16 vCPUs (AMD EPYC).", "r²SCAN relaxation of the stack in the DFT code, 10 runs (384 atoms): 369 to 1,720 s each on 16 vCPUs (AMD EPYC, Intel Xeon)."]}